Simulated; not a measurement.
{"formula": "LaRh", "space_group": "Cmcm", "property": "relaxed structure and ground state", "method": {"name": "revPBE", "program": "dft", "in_general": "The crystal is relaxed with density functional theory in a plane-wave PAW code, using revPBE, a GGA functional, with spin. DFT starts from a learned potential's guess (PET-MAD or PET-OMat) where that lies near the starting structure, and from the starting structure too where the guess goes far. A few collinear magnetic orders are tried wherever a moment survives, and the relaxation keeps the starting symmetry unless such an order lowers it. All this is at 0 K, for perfectly ordered crystals, without zero-point energy, spin–orbit coupling, a Hubbard U or long-range dispersion forces."}, "values": {"volume_Å3_per_atom": 24.44, "density_g_per_cm3": 8.22, "formation_energy_eV_per_atom": -0.718, "band_gap_eV": 0.0, "magnetic_order": "none"}, "structure": {"cell": {"a": 4.021, "b": 11.514, "c": 4.223}, "sites": [["La", "4c", 0, 0.1387, 0.25], ["Rh", "4c", 0, 0.412, 0.25]], "relaxed_in": "revPBE", "starting_structure": "a calculated one from the Materials Project", "before_relaxation": {"space_group": "Cmcm", "cell": {"a": 3.965, "b": 11.485, "c": 4.148}, "sites": [["La", "4c", 0, 0.1386, 0.25], ["Rh", "4c", 0, 0.4116, 0.25]]}}, "notes_on_the_results": {"notes": ["Relaxed LaRh: space group Cmcm, 4 atoms in the primitive cell, 24.44 Å³ per atom, 8.22 g/cm³", "Neighbours: La has 7 Rh (4 at 2.97, 1 at 3.15 and 2 at 3.29 Å) and 8 La (2 at 3.83, 4 at 3.88 and 2 at 4.02 Å). Rh has 2 Rh at 2.93 Å and 7 La (4 at 2.97, 1 at 3.15 and 2 at 3.29 Å).", "Formation energy: −0.718 eV per atom, from double hcp La (space group P6_3/mmc) and fcc Rh (space group Fm-3m).", "Magnetism: no moments. No lower state came from starting with parallel spins.", "Band gap (revPBE): none, so it is a metal. The density of states at the Fermi level, averaged over about 0.1 eV, is 0.37 per eV per atom."]}, "run_times": {"this_calculation": ["revPBE single point, 4 runs (4 atoms): from 4 s (324 k-points, light settings) to 6 s (324 k-points, spin-polarised, light settings) on 4 vCPUs (AMD EPYC), summing to 20 s.", "revPBE relaxation (4 atoms, 400 k-points, 7 steps): 13 s on 4 vCPUs (AMD EPYC).", "revPBE relaxation (4 atoms, 2,112 k-points, 5 steps): 9 s on 16 vCPUs (AMD EPYC).", "revPBE single point with band energies (4 atoms, 480 k-points, bands at 358 k-points): 10 s on 4 vCPUs (AMD EPYC).", "Together these used 5.3 vCPU-minutes."]}}